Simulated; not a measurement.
{"formula": "Ba2MnReO6", "space_group": "Fm-3m", "property": "band gap", "method": {"name": "HSE06, without phonons or spin–orbit coupling", "program": "dft", "known_error": "In our tests on 44 magnetic insulators of 3d metals, HSE06 missed the measured gap, mostly an edge of absorption, by 0.7 eV on average, and was usually too wide."}, "notes": ["Those differ slightly, which adds to the error of any difference between the runs, and can by itself fail a check.", "The least direct gap is taken within one spin.", "HSE06's band edges were sought on its k-mesh, at points where the ground state's bands lie at or near their edges, and where its own levels pointed to a narrower gap. So a place that symmetry doesn't fix is usually taken from those bands, and is only rough.", "HSE06 with spin–orbit coupling isn't set up here for magnets.", "Spin–orbit coupling, which is left out, may change this gap.", "An atomic sphere holds only a third to three quarters of a 4d or 5d ion's spin.", "Coordinates of k are in the reciprocal axes of the conventional cell.", "The remaining notes are on the crystal's structure and ground state.", "The magnetic orders were compared without spin–orbit coupling, which is strong on Re, and can change which is lowest.", "r²SCAN+U can choose the wrong magnetic order, or give one to a crystal that really has none."], "caution": "Some of these results are doubtful; see the notes after them.", "values": {"band_gap_eV": 0.9, "gap_type": "indirect", "valence_top_at": "near k = (0.6, 0.6, 0.2)", "conduction_bottom_at": "Γ", "least_direct_gap_eV": 1.2, "least_direct_gap_at": "near k = (0.45, 0.23, 0.17)", "band_gap_with_spin_orbit_eV": null, "sizes_of_the_largest_moments_within_atomic_spheres_μB": {"Mn": 4.23, "Re": 0.4}}, "structure": {"cell": {"a": 8.183}, "sites": [["Ba", "8c", 0.25, 0.25, 0.25], ["Mn", "4a", 0, 0, 0], ["Re", "4b", 0.5, 0.5, 0.5], ["O", "24e", 0.2652, 0, 0]], "relaxed_in": "r²SCAN+U (U = 1.7 eV on Mn)", "starting_structure": "a calculated one from the Materials Project"}, "ground_state": {"method": "r²SCAN+U", "program": "dft", "energy_above_hull_meV_per_atom": 0, "band_gap_eV": 0.0, "band_gap_with_spin_orbit_eV": 0.0, "magnetic_order": "ferrimagnetic"}, "notes_on_the_results": {"notes": ["Both edges belong to the minority spin.", "HSE06's state is the lower of two that were found with the d or f orbitals filled differently, by 21 meV per atom.", "HSE06 can hold up moments and open a false gap in a compound of a 4d or 5d metal that is really a metal, as many ruthenates and molybdates are.", "The structure was relaxed as a metal's, since r²SCAN+U leaves it no gap.", "The remaining notes are on the crystal's structure and ground state.", "The crystal comes out as a metal with its U, which suits insulators: a U favours moments, and an order of charges or orbitals that would open a gap can be missed."]}, "run_times": {"this_property": ["HSE06 single point with band energies, 5 runs (10 atoms, 5×5×5 k-mesh, spin-polarised): from 94 s (bands at 4 k-points) to 5.6 min (bands at 15 k-points) on 16 vCPUs (AMD EPYC), summing to 20 min.", "PBEsol+U single point, 3 runs (10 atoms, 16 k-points, spin-polarised): 4 to 5 s each on 4 vCPUs (AMD EPYC), summing to 13 s.", "PBEsol+U search for the lowest filling of the orbitals (10 atoms, 16 k-points, spin-polarised, light settings): 38 s on 4 vCPUs (AMD EPYC).", "PBEsol+U single point (10 atoms, 16 k-points, spin-polarised): 6 s on 4 vCPUs (AMD EPYC).", "Together these used 5.3 vCPU-hours."]}}